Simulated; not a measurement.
{"formula": "Na3Y3(BO3)4", "space_group": "P6_3mc", "property": "band gap", "method": {"name": "HSE06, without phonons or spin–orbit coupling, but for the values that name the coupling", "program": "dft", "known_error": "In our tests on crystals other than halides to which it gave 4 to 6 eV, HSE06 missed 14 measured band gaps by 0.4 eV on average, nearly always too narrow, and 28 edges of absorption by as much, either way."}, "structure": {"cell": {"a": 10.187, "c": 6.68}, "sites": [["Na", "6c", 0.1774, 0.8226, 0], ["Y", "6c", 0.4768, 0.5232, 0.3114], ["B", "2b", "1/3", "2/3", 0.9837], ["B", "6c", 0.2018, 0.7982, 0.5319], ["O", "6c", 0.2295, 0.7705, 0.3381], ["O", "6c", 0.4117, 0.5883, 0.986], ["O", "12d", 0.0696, 0.3796, 0.6184]], "relaxed_in": "r²SCAN", "starting_structure": "a measured one from the Crystallography Open Database"}, "values": {"band_gap_eV": 4.66, "gap_type": "direct", "valence_top_at": "Γ", "conduction_bottom_at": "Γ", "least_direct_gap_eV": 4.66, "band_gap_with_spin_orbit_eV": 4.66}, "ground_state": {"method": "r²SCAN", "program": "dft", "energy_above_hull_meV_per_atom": 12, "band_gap_eV": 3.72, "magnetic_order": "none"}, "notes_on_the_results": {"notes": ["Spin–orbit coupling doesn't change the gap in r²SCAN on this structure, and so is taken not to change HSE06's."]}, "run_times": {"this_property": ["HSE06 single point with band energies (44 atoms, 12 k-points, bands at 4 k-points): 66 s on 16 vCPUs (AMD EPYC).", "r²SCAN+SOC single point with band energies (44 atoms, 36 k-points, with a search for the band edges over many further k-points): 2.7 min on 16 vCPUs (AMD EPYC).", "Together these used 61 vCPU-minutes.", "Of these, the runs added for a study of the band edges with spin–orbit coupling (methods run: r²SCAN+SOC) used 43 vCPU-minutes.", "A calculation may also rest on runs that weren't added for it."]}}